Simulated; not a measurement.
{"formula": "Cu4Au2Al", "space_group": "Cmmm", "property": "plasma frequency and Fermi velocity", "method": {"name": "r²SCAN", "program": "The DFT code and BoltzTraP2 26.3.1", "known_error": "In our tests on 28 metals, its plasma frequencies missed the measured ones by 13% in the median and were mostly too high, most of all in the magnets Fe and FeSn, at 1.7 and 2.6 times the measured."}, "notes": ["BoltzTraP2 interpolated the bands from 2400 irreducible k-points. The sums over the Fermi surface are at 300 K, without spin–orbit coupling. The plasma frequency is Drude's, unscreened. All electrons are taken to have one mean free path λ, which isn't calculated. Correlations that make electrons heavier are left out."], "structure": {"cell": {"a": 6.903, "b": 8.126, "c": 3.539}, "sites": [["Cu", "4e", 0.25, 0.25, 0], ["Cu", "4j", 0, 0.2299, 0.5], ["Au", "4h", 0.2903, 0, 0.5], ["Al", "2a", 0, 0, 0]], "relaxed_in": "r²SCAN", "starting_structure": "a calculated one from the Alexandria database"}, "values": {"plasma_frequency_eV": 6.45, "rms_fermi_velocity_1e5_m_per_s": 8.37, "resistivity_times_mean_free_path_1e-16_ohm_m2": 10.6, "lowest_plasma_frequency_eV": 5.69, "highest_plasma_frequency_eV": 7.16, "resistivity_times_mean_free_path_along_best_axis_1e-16_ohm_m2": 8.97, "resistivity_times_mean_free_path_along_worst_axis_1e-16_ohm_m2": 13.1}, "ground_state": {"method": "r²SCAN", "program": "dft", "energy_above_hull_meV_per_atom": 63, "magnetic_order": "none"}, "notes_on_the_results": {"notes": ["The plasma frequency is 7.16 eV along b, 6.41 along c and 5.69 along a, with a root mean square of 6.45. On their own k-mesh, these sums have 0.32 states per eV and atom at the Fermi level.", "The resistivity times λ is 8.97 × 10⁻¹⁶ Ω m² along b, 10.7 along c and 13.1 along a, with a harmonic mean of 10.6."]}, "run_times": {"this_property": ["r²SCAN single point with band energies (7 atoms, 432 k-points, bands at 138 k-points): 19 s on 4 vCPUs (AMD EPYC).", "r²SCAN single point with band energies, 8 runs (7 atoms, 432 k-points): from 10 s to 15 s (both of those: bands at 320 k-points) on 16 vCPUs (AMD EPYC), summing to 1.8 min.", "BoltzTraP2, band interpolation and Boltzmann transport, 4 runs (7 atoms): from 14 s (5 bands, 138 irreducible k-points) to 50 s (6 bands, 2,400 irreducible k-points) on 4 vCPUs (AMD EPYC), summing to 95 s.", "Together these used 36 vCPU-minutes."]}}